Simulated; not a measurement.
{"formula": "UCrGa2", "space_group": "P2_1/m", "property": "band gap", "method": {"name": "HSE06, without phonons or spin–orbit coupling", "program": "dft", "known_error": "In our tests HSE06 closed several narrow gaps, of up to 0.3 eV, and an optical one of 0.75 eV. A zero can also be false where the real crystal has a lower symmetry."}, "notes": ["The remaining notes are on the crystal's structure and ground state.", "r²SCAN puts the magnetic metals Cr, Fe and Co too low in energy beside many of their compounds, so one that has been made can seem unstable, most of all where that element is among its competing phases.", "A partly filled 5f shell has several states in r²SCAN, and a calculation can end in one that is up to 0.1 eV per atom above the lowest, with another gap and another ranking of the magnetic orders. In our tests, r²SCAN's volumes for metals with moments on uranium ran from 4% too small to 7% too large.", "DFT can miss strong correlation in the 5f bands of uranium, so the real states at the Fermi level may be quite different.", "r²SCAN can give a metal moments that are too large, or that the real one lacks, and can choose the wrong order."], "caution": "Some of these results are doubtful; see the notes after them.", "values": {"band_gap_eV": 0.0}, "structure": {"cell": {"a": 4.603, "b": 6.525, "c": 4.837, "beta": 110.56}, "sites": [["U", "2e", 0.0332, 0.25, 0.1164], ["Cr", "2e", 0.881, 0.25, 0.6617], ["Ga", "4f", 0.3929, 0.0492, 0.7172]], "relaxed_in": "r²SCAN", "starting_structure": "a calculated one from the Alexandria database"}, "ground_state": {"method": "r²SCAN", "program": "dft", "energy_above_hull_meV_per_atom": 96, "band_gap_eV": 0.0, "band_gap_with_spin_orbit_eV": 0.0, "magnetic_order": "antiferromagnetic"}, "notes_on_the_results": {"notes": ["The moments change markedly in HSE06: one on U is 1.33 μB and has turned over, against 0.99 μB in r²SCAN.", "The remaining notes are on the crystal's structure and ground state.", "The ground state's moments on uranium are the spins alone, without the orbital moments that spin–orbit coupling brings. The real moments on uranium, and their order, may be quite different, and in many such metals they vanish.", "Spin–orbit coupling takes the ground state's density of states at the Fermi level from 0.34 to 0.50 per eV per atom. So large a change may come from a sharp peak, and is then unreliable."]}, "run_times": {"this_property": ["HSE06 single point with band energies (16 atoms, 72 k-points, bands at 11 k-points, spin-polarised): 78 min on 16 vCPUs (Intel Xeon).", "PBEsol+U single point, 3 runs (16 atoms, 18 k-points, spin-polarised): 30 s to 2.8 min each on 4 vCPUs (Intel Xeon), summing to 4.1 min.", "PBEsol+U search for the lowest filling of the orbitals (16 atoms, 18 k-points, spin-polarised, light settings): 92 s on 4 vCPUs (Intel Xeon).", "HSE06 single point with band energies, with its SCF unconverged, 2 runs (16 atoms, 72 k-points, bands at 11 k-points, spin-polarised): 5.6 to 14 min each on 32 vCPUs (Intel Xeon).", "Together these used 32 vCPU-hours."]}}